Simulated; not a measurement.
{"formula": "ZnIn2TeSe3", "space_group": "P1", "property": "point defect", "of": {"defect": "In vacancy", "site": ["In", "1a", 0.4881, 0.5154, 0.0026]}, "method": {"name": "HSE06 supercell at one k-point, with the atoms held where r²SCAN+rVV10 left them after a search in PBEsol, and corrected for its size", "program": "VASP 6.6.1, with our DFT code for the band gap and the permittivities, and pydefect 0.10.1 for the correction", "known_error": "This sort of defect wasn't checked systematically, but donors' levels deeper than 0.1 eV were 0.3 eV from measured ones on average, and anion vacancies' 0.5 eV; it binds localised holes less deeply than our study in r²SCAN, by up to 2 eV in the widest gaps."}, "notes": ["Charges from +3 to −3 were calculated, in a supercell of 49 atoms whose images lie 11.0 Å apart. There, at one mean-value k-point, away from Γ, VASP relaxed 53 defect structures with PBEsol, and then, with r²SCAN+rVV10, the best at each charge that the defect held. A relaxation stops, often at its first step in the second functional, once it is predicted to gain under 4 meV more in the first or 8 meV in the second, and that gain is counted. One that runs out of steps may have up to 50 meV left. The size correction (after Kumagai and Oba) uses a static permittivity of 10.3 to 11.1 by axis. Of two sites it is on the one that is lowest at a charge of −3, by 0.02 eV in PBEsol. Its other charges were started only there, and on another site its levels may differ.", "The remaining notes are on the crystal's structure and ground state.", "The gap in r²SCAN+rVV10 is typically 20 to 30% too narrow, by our tests."], "caution": "Some of these results are doubtful; see the notes after them.", "structure": {"cell": {"a": 5.817, "b": 5.836, "c": 7.105, "alpha": 113.3, "beta": 113.18, "gamma": 90.82}, "sites": [["Zn", "1a", 0, 0, 0], ["In", "1a", 0.2588, 0.7745, 0.5139], ["In", "1a", 0.4881, 0.5154, 0.0026], ["Te", "1a", 0.8619, 0.3536, 0.2822], ["Se", "1a", 0.0892, 0.1414, 0.7466], ["Se", "1a", 0.385, 0.9214, 0.26], ["Se", "1a", 0.6464, 0.6243, 0.7455]], "relaxed_in": "r²SCAN+rVV10", "starting_structure": "a calculated one from the Open Quantum Materials Database"}, "values": {"host_band_gap_eV": 1.66, "stable_charges": [2, 1, -1, -2, -3], "transition_levels": [{"charges": "+2/+1", "above_valence_band_eV": 0.21, "below_conduction_band_eV": 1.45}, {"charges": "+1/-1", "above_valence_band_eV": 0.71, "below_conduction_band_eV": 0.95}, {"charges": "-1/-2", "above_valence_band_eV": 1.16, "below_conduction_band_eV": 0.5}, {"charges": "-2/-3", "above_valence_band_eV": 1.55, "below_conduction_band_eV": 0.11}]}, "ground_state": {"method": "r²SCAN+rVV10", "program": "our DFT code", "energy_above_hull_meV_per_atom": 9, "magnetic_order": "none"}, "notes_on_the_results": {"notes": ["VASP then ran HSE06 on eight of the defect's structures and on the perfect cell, with the atoms held. Those are the states that were stable in r²SCAN or might become so, and the hybrid hasn't tested any other charge. The valence-band top is the perfect cell's highest level, moved by r²SCAN's step from its k-point to the true top, and the gap of 1.7 eV is HSE06's by our DFT code. These values leave out spin–orbit coupling, which narrows the ground state's gap by 0.10 eV.", "As the Fermi level rises through the gap, the defect's charge goes from +2 to +1, then −1, then −2, then −3. (+2/+1) lies 0.21 eV above the valence-band top and 1.45 eV below the conduction-band bottom. (+1/−1) lies 0.71 eV above the valence-band top and 0.95 eV below the conduction-band bottom. It takes more than one electron at once (negative U), and there the charge 0 lies 0.18 eV higher. (−1/−2) lies 1.16 eV above the valence-band top and 0.50 eV below the conduction-band bottom. (−2/−3) lies 1.55 eV above the valence-band top and 0.11 eV below the conduction-band bottom.", "Counting from the valence-band top, the study from r²SCAN+rVV10's energies, in the same gap, has (+2/+1) at 0.15 eV; (+1/−1) at 0.53 eV; (−1/−2) unsettled at 0.84 eV; (−2/−3) at 1.58 eV. That study's energy at a charge of −2 isn't plain r²SCAN's, whose self-interaction tends to spread a carrier. The trapped hole's energy is taken from its orbital, as calculated in the same structure without that carrier.", "At a charge of −3, its 3 nearest Se (at first 2.61 Å away) move about 0.2 Å inwards, and its nearest Te (at first 2.78 Å away) moves about 0.5 Å inwards. At a charge of −2, with one unpaired electron and 81% of the atoms' spin on one Te and one Se, its 3 nearest Se (at first 2.61 Å away) move by 0.1 to 0.5 Å inwards, and its nearest Te (at first 2.78 Å away) moves about 0.4 Å inwards. At a charge of −1, one Se atom nearby moves 1.2 Å towards the site, and then has 1 Zn at 2.60 Å, 1 Te at 2.68 Å and 1 In at 2.69 Å. At a charge of +1, one Te atom nearby moves 3.3 Å, into the empty site, and then has 3 Se at 2.72 to 2.80 Å. At a charge of +2, with one unpaired electron and 88% of the atoms' spin on one Te and three Se, one Te atom nearby moves 2.9 Å, into the empty site, and then has 3 Se at 2.65 to 2.72 Å.", "With self-interaction taken out, the study in r²SCAN traps a hole 1.58 eV from the valence-band top, at a charge of −2. Methods can differ by half an eV or more on such a carrier, even on one structure.", "At a charge of −1 or above, the vacancy's holes can bond the anions around it in many ways. So further starting structures brought those anions together, or moved one towards the empty site. The most promising new structures, if any, were also relaxed in r²SCAN+rVV10, and count where it finds them clearly lower. A still lower one isn't ruled out. That near the valence-band top, and at so high a charge, (+2/+1) may not lie in the gap at all, given the error of the correction for the cell's size. That near the conduction-band bottom, and at so high a charge, (−2/−3) may not lie in the gap at all, given the error of the correction for the cell's size.", "At a charge of +1 and +2 it has in effect become Te on In's site beside a vacancy of Te. No barrier to that change was calculated, so a plain vacancy may persist, with other levels. Only the nearest neighbours are listed, so longer bonds may be left out.", "In r²SCAN another spin lay about as low at a charge of −1. The hybrid wasn't run with that spin, so such a charge may be more stable than it seems here."]}, "run_times": {"this_property": ["Our DFT code, r²SCAN single point (7 atoms, 4×4×4 k-mesh): 17 s on 4 vCPUs (AMD EPYC).", "Our DFT code, r²SCAN single point (7 atoms, 240 k-points): 18 s on 16 vCPUs (AMD EPYC).", "Our DFT code, r²SCAN single point with band energies (7 atoms, 4×4×4 k-mesh, bands at 196 k-points): 18 s on 16 vCPUs (AMD EPYC).", "Our DFT code, r²SCAN single point with band energies (7 atoms, 4×4×4 k-mesh, bands at 7 k-points): 17 s on 4 vCPUs (AMD EPYC).", "Our DFT code, HSE06 single point with band energies (7 atoms, 100 k-points, bands at 2 k-points): 4.0 min on 16 vCPUs (AMD EPYC).", "Our DFT code, r²SCAN single point with band energies (7 atoms, 100 k-points, bands at 4 k-points): 18 s on 4 vCPUs (AMD EPYC).", "Our DFT code, r²SCAN DFPT Γ-point phonons, permittivity and Born charges with their ground state (7 atoms, 150 k-points, 648-point k-mesh for the density and further k-points of its own for the field's response): 4.7 min on 16 vCPUs (AMD EPYC).", "pydefect, finite-size charge corrections, 74 runs: 2 to 5 s each on 4 vCPUs, summing to 2.7 min.", "Its runs, timed or not, include those on the perfect crystal, and the semilocal search for the defect's structures."]}}